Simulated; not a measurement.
{"material": "GeSe on PtSe₂", "family": "stacked monolayers of unlike semiconductors", "design": {"first": "PtSe2", "second": "GeSe"}, "what": "The band offsets of one monolayer on another. The barrier for an electron is the second sheet's conduction edge less the first's, and for a hole the first's valence edge less the second's. Where a sheet's two faces are of different elements, the one named last faces the other sheet. A polar sheet's free structure may be given either way up. No sheet's stability was tested. Structures are Cartesian, in Å.", "method": "Each free sheet is relaxed in r²SCAN+rVV10 within its structure type, after a rough relaxation in PBEsol. Its band edges against the vacuum are HSE06's, with r²SCAN's shift by spin–orbit coupling. A slightly strained common cell, relaxed in r²SCAN+rVV10, adds the dipole that joining makes. It stands for a twisted or incommensurate stack, on which the spacing and binding depend. The sheets' mixing of states and screening of each other are left out, as are excitons, and an alloy is one ordered cell. All is in VASP, without spin polarisation.", "check_against_measurements": {"summary": "No barrier for electrons was scored against a measurement in this family. Five between dichalcogenides of Mo, W or Pt were missed by 0.07 eV on average (Baranowski 2017, Li 2021, Catanzaro 2023, Zhao 2024, Zhang 2025). The one that was found for another sheet, from MoS₂ into BN, is converted from two measurements for holes that disagree (Xing 2020, Huberich 2026), and the calculation is 1.3 eV under their mean. The barrier for holes failed its check, mostly through doubtful measurements that it missed by up to 2.8 eV, as from WSe₂ into SnS₂ (Zribi 2019). It was 0.4 to 0.5 eV too small into BN from three dichalcogenides (Ulstrup 2019, Sushko 2020, Magorrian 2022), and 0.4 too large from MoSe₂ into PbI₂ (Xiao 2020). From WS₂ into GaS it is 0.97 eV, against 0.58 for stoichiometric GaS and 0.92 for a sulphur-poor film (Lu 2021). The least change below is a guess from those misses. No binding energy was checked.", "properties": {"barrier for electrons": {"bar": "unchecked", "least_change_taken_as_resolved": "0.6 eV"}}, "failed": {"barrier for holes": "an error in a change of 1.12 eV, against a bar of 0.35 and 1.07 for predicting no change, mostly through three doubtful measurements among nine"}}, "first": {"name": "PtSe2", "formula": "PtSe2", "structure_type": "octahedra, like CdI₂", "edges_against_the_facing_vacuum_eV": {"r2SCAN": {"valence": -5.928, "conduction": -4.34}, "HSE06": {"valence": -6.099, "conduction": -4.167}, "HSE06_with_spin_orbit_shift": {"valence": -5.895, "conduction": -4.154}}, "edges_in_this_cell's_zone": ["Γ", "0.49 Å⁻¹ from Γ"], "gap_eV": 1.741, "least_direct_gap_eV": 2.075, "vacuum_rise_from_far_to_facing_side_eV": 0.0, "before_relaxing": {"symbols": ["Se", "Pt", "Se"], "cell": [[3.6608, 0.0, 0.0], [-1.8304, 3.170346, 0.0], [0.0, 0.0, 16.888908]], "positions": [[-0.0, 2.113564, 7.0], [0.0, 0.0, 8.444454], [1.8304, 1.056782, 9.888908]]}, "relaxed": {"symbols": ["Se", "Pt", "Se"], "cell": [[3.688999, 0.0, 0.0], [-1.844499, 3.194767, 0.0], [0.0, 0.0, 16.65252]], "positions": [[-0.0, 2.129845, 7.0], [-0.0, 0.0, 8.32626], [1.844499, 1.064922, 9.65252]]}}, "second": {"name": "GeSe", "formula": "GeSe", "structure_type": "puckered, like black phosphorus", "edges_against_the_facing_vacuum_eV": {"r2SCAN": {"valence": -4.908, "conduction": -3.314}, "HSE06": {"valence": -5.065, "conduction": -3.193}, "HSE06_with_spin_orbit_shift": {"valence": -5.048, "conduction": -3.229}}, "edges_in_this_cell's_zone": ["0.55 Å⁻¹ from Γ", "0.65 Å⁻¹ from Γ"], "gap_eV": 1.819, "least_direct_gap_eV": 2.076, "vacuum_rise_from_far_to_facing_side_eV": -0.0, "before_relaxing": {"symbols": ["Ge", "Se", "Ge", "Se"], "cell": [[3.96, 0.0, 0.0], [0.0, 4.368, 0.0], [0.0, 0.0, 16.544]], "positions": [[0.0, 0.17472, 9.544], [1.98, 2.00928, 9.544], [1.98, 2.35872, 7.0], [0.0, -0.17472, 7.0]]}, "relaxed": {"symbols": ["Ge", "Se", "Ge", "Se"], "cell": [[3.786147, 0.0, 0.0], [0.0, 4.580577, 0.0], [0.0, 0.0, 16.58345]], "positions": [[0.0, 0.279277, 9.58345], [1.893074, 2.011011, 9.462981], [1.893074, 2.569566, 7.0], [0.0, 4.3013, 7.120468]]}}, "alignment": "type II, with electrons in PtSe₂ and holes in GeSe, 1.04 eV apart", "barriers_from_first_into_second_eV": {"electron": 0.779, "hole": -0.701}, "stack": {"principal_strains": [[0.0083, -0.0024], [0.0024, -0.0081]], "spacing_A": 3.206, "rigid_binding_meV_per_A2": 20.1, "rise_of_second_sheet_by_the_dipole_eV": -0.146, "before_relaxing": {"symbols": ["Se", "Pt", "Se", "Se", "Pt", "Se", "Se", "Pt", "Se", "Se", "Pt", "Se", "Se", "Pt", "Se", "Se", "Pt", "Se", "Se", "Pt", "Se", "Se", "Pt", "Se", "Se", "Pt", "Se", "Se", "Pt", "Se", "Se", "Pt", "Se", "Se", "Pt", "Se", "Se", "Pt", "Se", "Se", "Pt", "Se", "Se", "Pt", "Se", "Se", "Pt", "Se", "Ge", "Se", "Ge", "Se", "Ge", "Se", "Ge", "Se", "Ge", "Se", "Ge", "Se", "Ge", "Se", "Ge", "Se", "Ge", "Se", "Ge", "Se", "Ge", "Se", "Ge", "Se", "Ge", "Se", "Ge", "Se", "Ge", "Se", "Ge", "Se", "Ge", "Se", "Ge", "Se", "Ge", "Se", "Ge", "Se", "Ge", "Se", "Ge", "Se"], "cell": [[9.836734, 0.0, 0.0], [-2.893674, 19.282786, 0.0], [0.0, 0.0, 22.93497]], "positions": [[6.304553, 4.418971, 7.0], [7.702869, 6.025871, 8.32626], [5.593265, 6.427595, 9.65252], [5.617525, 0.803449, 7.0], [7.015841, 2.410348, 8.32626], [4.906238, 2.812073, 9.65252], [4.857716, 14.060364, 7.0], [6.256032, 15.667263, 8.32626], [4.146429, 16.068988, 9.65252], [4.170688, 10.444842, 7.0], [5.569004, 12.051741, 8.32626], [3.459401, 12.453466, 9.65252], [3.48366, 6.82932, 7.0], [4.881976, 8.436219, 8.32626], [2.772373, 8.837943, 9.65252], [2.796632, 3.213797, 7.0], [4.194949, 4.820696, 8.32626], [2.085345, 5.222421, 9.65252], [-0.784069, 18.881061, 7.0], [3.507921, 1.205174, 8.32626], [1.398317, 1.606899, 9.65252], [2.036824, 16.470712, 7.0], [3.43514, 18.077612, 8.32626], [1.325536, 18.479336, 9.65252], [1.349796, 12.85519, 7.0], [2.748112, 14.462089, 8.32626], [0.638508, 14.863814, 9.65252], [0.662768, 9.239668, 7.0], [2.061084, 10.846567, 8.32626], [-0.04852, 11.248292, 9.65252], [-0.02426, 5.624145, 7.0], [1.374056, 7.231045, 8.32626], [-0.735548, 7.632769, 9.65252], [9.125446, 2.008623, 7.0], [0.687028, 3.615522, 8.32626], [8.414158, 4.017247, 9.65252], [5.544744, 17.675887, 7.0], [0.0, 0.0, 8.32626], [7.72713, 0.401725, 9.65252], [-1.471097, 15.265538, 7.0], [-0.072781, 16.872438, 8.32626], [-2.182385, 17.274162, 9.65252], [7.678609, 11.650016, 7.0], [-0.759809, 13.256915, 8.32626], [6.967321, 13.65864, 9.65252], [6.991581, 8.034494, 7.0], [-1.446837, 9.641393, 8.32626], [6.280293, 10.043117, 9.65252], [-0.90673, 16.053704, 13.35152], [1.394401, 14.963455, 13.471989], [1.907546, 15.177213, 15.93497], [2.788307, 17.592926, 15.814502], [3.301451, 17.806684, 13.35152], [5.602583, 16.716435, 13.471989], [6.115728, 16.930194, 15.93497], [6.996488, 19.345907, 15.814502], [0.513641, 12.547743, 13.35152], [2.814772, 11.457494, 13.471989], [3.327917, 11.671252, 15.93497], [4.208678, 14.086965, 15.814502], [4.721822, 14.300723, 13.35152], [7.022954, 13.210474, 13.471989], [7.536099, 13.424233, 15.93497], [-1.419875, 15.839946, 15.814502], [1.934012, 9.041782, 13.35152], [4.235143, 7.951533, 13.471989], [4.748288, 8.165291, 15.93497], [5.629049, 10.581004, 15.814502], [6.142193, 10.794762, 13.35152], [8.443325, 9.704513, 13.471989], [-0.880264, 9.918272, 15.93497], [0.000496, 12.333985, 15.814502], [3.354383, 5.535821, 13.35152], [5.655514, 4.445572, 13.471989], [6.168659, 4.65933, 15.93497], [7.04942, 7.075043, 15.814502], [7.562564, 7.288801, 13.35152], [0.026962, 6.198552, 13.471989], [0.540107, 6.412311, 15.93497], [1.420867, 8.828024, 15.814502], [0.566572, 0.276879, 13.35152], [-0.02597, 18.469416, 13.471989], [0.487175, 18.683174, 15.93497], [4.261609, 1.816102, 15.814502], [4.774754, 2.029859, 13.35152], [7.075885, 0.939611, 13.471989], [7.58903, 1.153369, 15.93497], [8.469791, 3.569082, 15.814502], [8.982935, 3.78284, 13.35152], [1.447333, 2.692591, 13.471989], [1.960478, 2.906349, 15.93497], [2.841238, 5.322063, 15.814502]]}, "relaxed": {"symbols": ["Se", "Pt", "Se", "Se", "Pt", "Se", "Se", "Pt", "Se", "Se", "Pt", "Se", "Se", "Pt", "Se", "Se", "Pt", "Se", "Se", "Pt", "Se", "Se", "Pt", "Se", "Se", "Pt", "Se", "Se", "Pt", "Se", "Se", "Pt", "Se", "Se", "Pt", "Se", "Se", "Pt", "Se", "Se", "Pt", "Se", "Se", "Pt", "Se", "Se", "Pt", "Se", "Ge", "Se", "Ge", "Se", "Ge", "Se", "Ge", "Se", "Ge", "Se", "Ge", "Se", "Ge", "Se", "Ge", "Se", "Ge", "Se", "Ge", "Se", "Ge", "Se", "Ge", "Se", "Ge", "Se", "Ge", "Se", "Ge", "Se", "Ge", "Se", "Ge", "Se", "Ge", "Se", "Ge", "Se", "Ge", "Se", "Ge", "Se", "Ge", "Se"], "cell": [[9.836734, 0.0, 0.0], [-2.893674, 19.282786, 0.0], [0.0, 0.0, 22.504858]], "positions": [[6.296447, 4.420957, 7.024132], [7.701004, 6.030788, 8.34013], [5.600342, 6.430124, 9.669088], [5.609864, 0.807842, 7.013857], [7.016826, 2.406041, 8.33918], [4.912766, 2.809136, 9.65953], [4.848196, 14.063252, 7.019027], [6.253172, 15.669579, 8.338511], [4.144948, 16.069459, 9.658246], [4.15943, 10.445195, 7.017665], [5.568667, 12.053447, 8.33407], [3.469629, 12.462931, 9.661533], [3.471649, 6.833616, 7.023027], [4.883005, 8.434714, 8.338587], [2.785683, 8.843214, 9.664617], [2.787805, 3.215312, 7.018676], [4.19381, 4.825166, 8.342897], [2.089762, 5.216227, 9.669948], [-0.778116, 18.880245, 7.010819], [3.510841, 1.200853, 8.337899], [1.400934, 1.589193, 9.648133], [2.022109, 16.472834, 7.011789], [3.435747, 18.077048, 8.324476], [1.349912, 18.479652, 9.660964], [1.342782, 12.853821, 7.016044], [2.745633, 14.462391, 8.335696], [0.634524, 14.857287, 9.65208], [0.660224, 9.239207, 7.019174], [2.062267, 10.849831, 8.343677], [-0.043453, 11.244573, 9.663967], [-0.027005, 5.630465, 7.026784], [1.373219, 7.231907, 8.352065], [-0.736901, 7.640613, 9.664892], [9.112944, 2.01066, 7.006246], [0.686569, 3.613499, 8.33692], [8.423694, 4.019807, 9.657196], [5.53936, 17.672749, 7.0], [0.002559, -0.004248, 8.316658], [7.746973, 0.387599, 9.64309], [-1.482885, 15.271582, 7.019443], [-0.073891, 16.874571, 8.34304], [-2.176842, 17.281225, 9.663852], [7.671096, 11.64753, 7.008365], [-0.762363, 13.255482, 8.331547], [6.971168, 13.661375, 9.647377], [6.979374, 8.036892, 7.008267], [-1.444801, 9.639714, 8.33119], [6.295726, 10.039714, 9.654204], [-0.901534, 16.049377, 12.846672], [1.438328, 14.973659, 13.027604], [1.90284, 15.183615, 15.488579], [2.790338, 17.5884, 15.32431], [3.300463, 17.817947, 12.849842], [5.621321, 16.715492, 12.985676], [6.112287, 16.938577, 15.460182], [0.053967, 0.060993, 15.324652], [0.512686, 12.571397, 12.872051], [2.815181, 11.436161, 13.000413], [3.313439, 11.666857, 15.473861], [4.212118, 14.069284, 15.317609], [4.731559, 14.30402, 12.843251], [7.050122, 13.201388, 13.04483], [7.523554, 13.424752, 15.504858], [-1.418185, 15.828463, 15.322543], [1.917243, 9.036644, 12.860184], [4.249191, 7.96276, 12.981061], [4.734265, 8.164853, 15.460507], [5.625047, 10.568833, 15.379088], [6.123027, 10.806066, 12.897976], [-1.390944, 9.709335, 12.973739], [-0.898121, 9.921297, 15.456167], [0.000711, 12.321107, 15.344154], [3.366025, 5.545523, 12.872392], [5.681015, 4.430982, 12.976153], [6.159928, 4.660289, 15.458057], [7.046681, 7.065639, 15.317959], [7.569014, 7.298989, 12.833756], [0.043189, 6.18445, 12.976914], [0.527503, 6.408658, 15.46031], [1.409767, 8.813667, 15.351504], [0.556745, 0.298932, 12.844397], [-0.033852, 18.462964, 12.992085], [0.477556, 18.688879, 15.470132], [4.260799, 1.808333, 15.36581], [4.758477, 2.027923, 12.878698], [7.082608, 0.949768, 13.02374], [7.575328, 1.161873, 15.491743], [8.469537, 3.56586, 15.392949], [8.975333, 3.774736, 12.90929], [1.478621, 2.705881, 13.010304], [1.950982, 2.914043, 15.479942], [2.842532, 5.320213, 15.348056]]}}, "run_times": ["r²SCAN+rVV10 relaxation of a free sheet in VASP, on 9×9 k-points (3 atoms): 258 s on 16 vCPUs (Intel Xeon).", "r²SCAN and HSE06 bands of a free sheet in VASP, on 12×12 k-points (3 atoms): 101 s on 16 vCPUs (AMD EPYC).", "r²SCAN bands of a free sheet with spin–orbit coupling in VASP, on 24×24 k-points (3 atoms): 111 s on 16 vCPUs (AMD EPYC).", "r²SCAN+rVV10 relaxation of a free sheet in VASP, on 8×8 k-points (4 atoms): 1,366 s on 16 vCPUs (AMD EPYC).", "r²SCAN and HSE06 bands of a free sheet in VASP, on 12×10 k-points (4 atoms): 320 s on 16 vCPUs (AMD EPYC).", "r²SCAN bands of a free sheet with spin–orbit coupling in VASP, on 36×30 k-points (4 atoms): 1,749 s on 16 vCPUs (AMD EPYC).", "r²SCAN+rVV10 search for the stack's spacing in VASP, on 3×2 k-points (92 atoms): 6,012 s on 60 vCPUs (AMD EPYC).", "r²SCAN+rVV10 relaxation of the stack in VASP, on 3×2 k-points (92 atoms): 2,957 s on 60 vCPUs (AMD EPYC).", "r²SCAN+rVV10 energy and dipole of the stack in VASP, on 3×2 k-points (92 atoms): 1,217 s on 60 vCPUs (Intel Xeon).", "r²SCAN+rVV10 energy and dipole of the stack's lower sheet in VASP, on 3×2 k-points (48 atoms): 317 s on 60 vCPUs (Intel Xeon).", "r²SCAN+rVV10 energy and dipole of the stack's upper sheet in VASP, on 3×2 k-points (44 atoms): 638 s on 60 vCPUs (AMD EPYC)."]}